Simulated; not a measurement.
{"film": "amorphous In–Ga–Zn oxide (In:Ga:Zn = 3:1:1)", "defect": "one added H", "method": "Plane-wave PAW DFT in VASP 6.6.1, with the potentials In_d, Ga_d_GW, Zn, O and H, at 450 eV, in a periodic amorphous cell of about 72 metal atoms, made self-consistent at the one k-point (¼, ¼, ¼). Each run begins with a rough one in PBEsol, which in a charged cell gives a BRMIX warning, as it starts from neutral atoms. Every run is a single point at a structure that r²SCAN relaxed in our DFT code, in a cell that a learned potential had quenched. A defect's structure is a minimum from a search about one site. It needn't be the lowest there, nor its charge the stable one. The cell has one defect for about 100 O, and a uniform background cancels any charge. Its O are matched to the perfect film's by the least movement, which also names any vacant site, and a distance from the defect is from the nearest of that site and its H. The O K edge is the absorption of X-rays by one O's 1s electron, in the dipole approximation, as the mean of three polarisations. The cell is made self-consistent, without spin, with a whole 1s electron or half of one taken from that O and from the cell, in the meta-GGA r²SCAN or LAK. With that density held, the empty levels are found at four special k-points. A line's energy is its level, plus the cost in total energy of the whole hole in the same functional, plus one constant for each method, which puts crystalline ZnO's highest peak at 537.6 eV, the median of seven published spectra, which span 1.1 eV. Lines are Gaussians, 1 eV wide at half height, and there are no vibrations or excitations of a second electron. Everything is for 528 to 548 eV. The edge is where the cross-section first reaches 0.25 Mb, the mean energy is weighted by it, and a peak is a maximum that stands out by 3% of the highest. An initial-state shift is the depth of r²SCAN's 1s level with no hole, less the mean in the perfect cell. For that, the levels of the half of the atoms that lie furthest from the defect are aligned with the perfect cell's. The O is the hydroxyl's, or at a vacancy the one within 4 Å whose level the vacancy changes most, up or down. It's compared with the O at the same site of the perfect film. A film's spectrum would be the mean over all its O. The initial-state shifts aren't corrected for the charged defect's periodic images or background. In, Ga and Zn count as bonded to O within 2.65, 2.35 and 2.5 Å, and to H within 2.45, 2.2 and 2.25, and H to O within 1.3.", "film's_making": "The film is modelled by 8 cubic, periodic and stoichiometric cells of 168 atoms, with no surface and no hydrogen of their own. A learned potential cooled each from a melt, at 10 K/ps from 1,900 to 700 K, at no pressure. r²SCAN relaxed the cells to zero pressure, though a cube keeps a shear stress of about 1 GPa, and aged them: it put a vacancy (neutral, and +2) or a proton at each O, or a hydride beside each metal atom, relaxed, undid that and relaxed again, and kept any form that was over 0.04 eV lower with no O–O or metal–metal bond. A wider search can still find lower ones. A sputtered or ALD film isn't made so, and its structure may differ.", "known_errors": "At three sites in r²SCAN with a whole hole, a 3×3×3 mesh in place of the four k-points changed the cross-section by 1% on average, and moved the edge and peaks by at most 0.1 eV, though a faint peak can come or go. No larger cell was tried, and no second code has repeated a spectrum.", "lab_check": "Six measured peaks of crystalline β-Ga₂O₃, In₂O₃ and Mg(OH)₂ were compared with our nearest ones. On the scale that we had fixed beforehand, from the highest peaks of ZnO and MgO, r²SCAN's with a whole hole were 1.0 eV off on average, or 30% of the peaks' spacing, which misses our bar of 15%. That matched different peaks of MgO, so after seeing the spectra we set the scale here on ZnO alone. On it the miss is 0.5 eV (15%) with a whole hole in either functional, which is no fresh test. Half a hole does as well on the oxides, but gives no separate first peak in the hydroxide. The heights weren't checked, and we found no measured spectrum of a film like these or of a defect.", "series": "O K edges: added H atoms in amorphous In–Ga–Zn oxide (In:Ga:Zn = 3:1:1)", "cell": {"name": "cell 2, site 106", "atoms_with_no_defect": "In42 Ga14 Zn14 O98", "side_Å": 12.91, "film's_density_g/cm³": 6.27}, "charge": "+1", "hydrogen_is": "a hydroxyl", "atoms_within_4_Å_of_the_defect_or_described_below,_by_their_numbers_in_this_cell,_xyz_in_Å": "H 168: 0.00 0.00 0.00; O 106: 0.69 -0.30 -0.62; O 94: -2.09 -0.16 -0.58; O 71: 0.02 -1.30 1.86; In 13: -0.79 -1.30 -1.88; O 98: 0.18 2.43 -0.02; In 29: 1.91 -1.34 0.78; In 33: 0.98 1.63 -1.75; O 154: -0.92 0.69 -2.61; O 111: 2.23 0.80 1.65; In 17: -1.70 2.40 0.91; Ga 53: 1.33 2.36 1.45; Zn 63: -0.79 -2.88 0.96; O 146: -2.38 0.78 1.93; In 37: -0.89 0.14 3.22; Ga 44: -3.23 -1.11 0.53; O 120: -0.99 -3.24 -0.92; Ga 42: -2.78 1.11 -1.92; O 155: 0.02 2.29 2.78; O 163: 3.11 2.01 -0.79; O 165: 0.72 -1.84 -3.25; O 99: 3.72 -0.85 -0.17; O 102: -2.50 2.79 -1.03; O 164: 2.29 -3.16 -0.31; O 83: 2.27 0.87 -3.12; O 107: -2.64 -2.59 1.48", "O": "atom 106", "is": "a hydroxyl's O", "neighbours_(and_how_many_O_each_metal_has)": "In at 2.13 Å (6 O), In at 2.18 Å (6 O), In at 2.25 Å (6 O); H at 0.975 Å", "from_the_defect_Å": 0.98, "in_the_perfect_film": "In at 2.03 Å (6 O), In at 2.06 Å (6 O), In at 2.09 Å (6 O)", "moved_from_there_Å": 0.37, "initial-state_shift_in_r²SCAN_eV": 1.19, "of_which_the_change_from_the_perfect_film_eV": 2.02, "absorption_in_the_perfect_film": {"cross-section_in_Mb_at_every_0.5_eV_from_528_eV": {"r²SCAN, whole hole": "0.00 0.00 0.00 0.00 0.02 0.05 0.12 0.23 0.40 0.62 0.72 0.72 0.67 0.51 0.44 0.48 0.54 0.70 0.88 0.96 1.07 1.04 0.89 0.78 0.73 0.65 0.55 0.46 0.36 0.29 0.27 0.26 0.25 0.23 0.23 0.24 0.26 0.28 0.28 0.30 0.31", "r²SCAN, half a hole": "0.00 0.00 0.01 0.02 0.05 0.10 0.16 0.27 0.44 0.58 0.69 0.78 0.68 0.52 0.47 0.47 0.55 0.72 0.86 1.02 1.17 1.16 1.08 1.06 1.05 0.97 0.82 0.64 0.49 0.41 0.36 0.32 0.29 0.27 0.28 0.30 0.31 0.31 0.32 0.33 0.33", "LAK, whole hole": "0.00 0.00 0.00 0.00 0.02 0.05 0.12 0.22 0.39 0.60 0.69 0.70 0.67 0.52 0.45 0.48 0.53 0.68 0.85 0.94 1.05 1.02 0.87 0.74 0.69 0.63 0.53 0.44 0.35 0.29 0.26 0.26 0.26 0.24 0.23 0.24 0.25 0.28 0.28 0.29 0.30"}, "peaks_in_eV_(and_Mb)": {"r²SCAN, whole hole": "533.5 (0.72), 538.2 (1.08)", "r²SCAN, half a hole": "533.5 (0.78), 538.2 (1.18)", "LAK, whole hole": "533.6 (0.70), 538.2 (1.06)"}, "edge_eV": {"r²SCAN, whole hole": 531.58, "r²SCAN, half a hole": 531.43, "LAK, whole hole": 531.61}, "mean_energy_eV": {"r²SCAN, whole hole": 538.36, "r²SCAN, half a hole": 538.62, "LAK, whole hole": 538.36}}, "absorption_with_the_defect": {"cross-section_in_Mb_at_every_0.5_eV_from_528_eV": {"r²SCAN, whole hole": "0.00 0.00 0.00 0.00 0.00 0.00 0.00 0.00 0.00 0.01 0.05 0.12 0.25 0.48 0.85 1.32 1.68 1.47 0.91 0.59 0.54 0.65 0.97 1.20 1.07 0.88 0.75 0.61 0.56 0.58 0.55 0.51 0.47 0.40 0.35 0.34 0.33 0.29 0.26 0.25 0.27", "r²SCAN, half a hole": "0.00 0.00 0.00 0.00 0.00 0.00 0.00 0.00 0.01 0.03 0.07 0.12 0.22 0.39 0.57 0.69 0.95 1.25 1.14 0.78 0.62 0.73 1.04 1.30 1.35 1.28 1.04 0.87 0.88 0.82 0.72 0.68 0.61 0.52 0.48 0.46 0.42 0.35 0.31 0.31 0.33", "LAK, whole hole": "0.00 0.00 0.00 0.00 0.00 0.00 0.00 0.00 0.00 0.01 0.04 0.10 0.22 0.44 0.83 1.37 1.73 1.45 0.92 0.61 0.54 0.58 0.83 1.12 1.08 0.87 0.74 0.62 0.53 0.54 0.55 0.51 0.48 0.43 0.36 0.33 0.32 0.29 0.26 0.24 0.26"}, "peaks_in_eV_(and_Mb)": {"r²SCAN, whole hole": "536.1 (1.69), 539.5 (1.20)", "r²SCAN, half a hole": "536.6 (1.28), 540.0 (1.35)", "LAK, whole hole": "536.0 (1.73), 539.7 (1.15)"}, "edge_eV": {"r²SCAN, whole hole": 534.0, "r²SCAN, half a hole": 534.1, "LAK, whole hole": 534.08}, "mean_energy_eV": {"r²SCAN, whole hole": 539.43, "r²SCAN, half a hole": 540.15, "LAK, whole hole": 539.44}}, "change_from_the_perfect_film_eV": {"edge": {"r²SCAN, whole hole": 2.43, "r²SCAN, half a hole": 2.67, "LAK, whole hole": 2.47}, "mean energy": {"r²SCAN, whole hole": 1.07, "r²SCAN, half a hole": 1.53, "LAK, whole hole": 1.07}}, "run_times": ["r²SCAN ground state, with core levels and field gradients, in VASP, 2 runs (168 to 169 atoms): 664 to 716 s each on 16 vCPUs (AMD EPYC, Intel Xeon).", "r²SCAN single point with a core hole, and its absorption at that density, in VASP, 2 runs (168 to 169 atoms): 2,118 to 3,157 s each on 16 vCPUs (AMD EPYC, Intel Xeon).", "r²SCAN single point with half a core hole, and its absorption at that density, in VASP, 2 runs (168 to 169 atoms): 1,957 to 2,140 s each on 16 vCPUs (AMD EPYC, Intel Xeon).", "LAK single point with a core hole, and its absorption at that density, in VASP, 2 runs (168 to 169 atoms): 2,014 to 2,416 s each on 16 vCPUs (AMD EPYC, Intel Xeon).", "LAK ground state, with core levels and field gradients, in VASP, 2 runs (168 to 169 atoms): 868 to 1,365 s each on 16 vCPUs (AMD EPYC, Intel Xeon)."]}